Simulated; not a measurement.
{"formula": "Fe5Ni7", "space_group": "C2/m", "property": "Bader charges", "method": {"name": "r²SCAN, with Bader's analysis of the density", "program": "our DFT code", "known_error": "In our tests on over 100 crystals, our DFT code's and VASP's mean charges of an element differed by 0.01 e in the median, and by about 0.3 e at most, in perchlorates, where our DFT code's match a calculation with all the electrons."}, "notes": ["Sites are numbered by element in the order of the structure's list, and are given only where an element's atoms differ by 0.05 e or more.", "A Bader charge is not an oxidation state: in a salt it's usually smaller, and in an alloy it also counts how the atoms share the space.", "Our own script averages the atoms' charges, and gives any maximum of the density on a bond between two like atoms of a non-metal or metalloid to those atoms.", "Electrons between the atoms, as in an electride, count as an atom's unless the density has a maximum there.", "The remaining notes are on the crystal's structure and ground state.", "r²SCAN puts the magnetic metals Cr, Fe and Co too low in energy beside many of their compounds, so one that has been made can seem unstable, most of all where that element is among its competing phases.", "r²SCAN can give a metal moments that are too large, or that the real one lacks, and can choose the wrong order."], "structure": {"cell": {"a": 10.682, "b": 3.446, "c": 7.235, "beta": 90.55}, "sites": [["Fe", "2a", 0, 0, 0], ["Fe", "4i", 0.1683, 0, 0.2432], ["Fe", "4i", 0.3382, 0, 0.4922], ["Ni", "2c", 0, 0, 0.5], ["Ni", "4i", 0.1658, 0, 0.7507], ["Ni", "4i", 0.3327, 0, 0.9988], ["Ni", "4i", 0.4977, 0, 0.7497]], "relaxed_in": "r²SCAN", "starting_structure": "a calculated one from the Alexandria database"}, "values": {"mean_charges_e": {"Fe": 0.33, "Ni": -0.24}, "charges_of_unlike_sites_e": {"Fe1": 0.39, "Fe2": 0.33, "Fe3": 0.3, "Ni1": -0.24, "Ni2": -0.23, "Ni3": -0.21, "Ni4": -0.27}, "mean_basin_volumes_Å3": {"Fe": 10.7, "Ni": 11.4}}, "ground_state": {"method": "r²SCAN", "program": "our DFT code", "energy_above_hull_meV_per_atom": 46, "magnetic_order": "ferromagnetic"}, "run_times": {"this_property": ["Our DFT code, r²SCAN single point with Bader charges (12 atoms, 750 k-points, spin-polarised): 92 s on 16 vCPUs (AMD EPYC)."]}}